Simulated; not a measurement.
{"formula": "V5B6", "space_group": "Cmmm", "property": "surface energy and work function", "of": {"face": "(0 1 0)", "terminations": ["V, with B at 0.67 Å and B at 1.68 Å beneath it as cut", "V, with B at 0.67 Å and B at 1.60 Å beneath it as cut"]}, "method": {"name": "r²SCAN on a slab", "program": "dft", "known_error": "In our r²SCAN tests, work functions were 0.2 eV too low on average and up to 0.7 (37 faces of 16 crystals), and five elements' mean surface energies within 21% of measurement; compounds' are untested."}, "notes": ["The surface stress is rough: in our test on one face of a metal, it went from 0.8 to 1.9 N/m with the mesh and the thickness.", "The cut breaks 44.5 V–V (2.68 Å) and 22.3 V–B (2.31 Å) bonds per nm², for the two new faces together.", "The slab's two sides differ, so its energy and stress are their means, and any pair of numbers is in the order of the terminations.", "The slab is bare and stoichiometric. A learned potential (PET-OMat) chose its cut and starting positions, from which r²SCAN relaxed it, with its middle held. A reconstruction may have been missed, and no other thickness was tried."], "values": {"mean_surface_energy_J_per_m2": 3.94, "work_function_eV": [3.79, 3.91], "mean_tensile_surface_stress_averaged_over_directions_N_per_m": 2.2, "outer_atoms_move_out_from_slab_middle_A": [{"V": -0.06}, {"V": -0.08}]}, "structure": {"cell": {"a": 2.965, "b": 21.134, "c": 3.03}, "sites": [["V", "2a", 0, 0, 0], ["V", "4i", 0, 0.3834, 0], ["V", "4j", 0, 0.1943, 0.5], ["B", "4i", 0, 0.274, 0], ["B", "4j", 0, 0.085, 0.5], ["B", "4j", 0, 0.4592, 0.5]], "relaxed_in": "r²SCAN", "starting_structure": "a calculated one from the Materials Project", "slab": {"atoms": 11, "thickness_A": 10.6, "surface_cell": {"a": 2.96, "b": 3.03, "gamma": 90.0}}}, "ground_state": {"method": "r²SCAN", "program": "dft", "energy_above_hull_meV_per_atom": 4, "magnetic_order": "none"}, "run_times": {"this_property": ["The learned potential PET-OMat, first guess at the structure, which DFT may not use (11 atoms): 8 s on 4 vCPUs (Intel Xeon).", "The learned potential PET-OMat, screening and relaxations of candidate slabs, 3 runs (at most 112 atoms): from 44 s (1 face) to 3.8 min (15 faces) on 16 vCPUs, summing to 5.3 min.", "r²SCAN relaxation in a fixed cell (66 atoms, 36 k-points, cell with vacuum, 5 steps): 4 s on one H100 GPU.", "r²SCAN single point (66 atoms, 65 k-points, cell with vacuum): 4 s on one H100 GPU.", "r²SCAN single point, 2 runs (11 atoms): 46 s (2,394 k-points) and 48 s (2,080 k-points) on 4 vCPUs.", "r²SCAN relaxation in a fixed cell (11 atoms, 156 k-points, cell with vacuum, 5 steps): 30 s on 4 vCPUs (Intel Xeon 6975P-C).", "r²SCAN relaxation in a fixed cell (44 atoms, 52 k-points, cell with vacuum, 6 steps): 39 s on 16 vCPUs (AMD EPYC).", "r²SCAN single point (11 atoms, 342 k-points, cell with vacuum): 63 s on 4 vCPUs (Intel Xeon Platinum 8259CL).", "r²SCAN single point, 2 runs: 15 s (11 atoms, 2,508 k-points) and 88 s (44 atoms, 114 k-points, cell with vacuum) on 16 vCPUs.", "Together these used 2.3 vCPU-hours and 9 s of an H100.", "These runs were for 3 cuts of its faces together."]}}